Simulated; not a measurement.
{"material": "Hf0.5Zr0.5O2 with Pr on 6.25% of the cation sites and compensating vacancies on 1.56% of the O sites, stress-free", "series": ["Hf0.5Zr0.5O2 with 2 X on cation sites and 1 anion vacancy, in a cell of 32 formula units, stress-free: the element X changes", "Fluorite oxides with 2 Pr on cation sites and 1 anion vacancy, in a cell of 32 formula units, stress-free: the host changes", "Hf0.5Zr0.5O2 with 2n Pr on cation sites and n anion vacancies, in a cell of 32 formula units, stress-free: the number n changes"], "method": "Plane-wave PAW DFT in our DFT code, with static nuclei, in a neutral periodic cell of 32 formula units, Hf15Zr15Pr2O63. Structures were searched with the learned potential PET-MAD, which also proposed the steps, and relaxed on r²SCAN+rVV10's forces at the k-point (¼, ¼, ¼). Values in r²SCAN, PBEsol and LDA are each relaxed again in that functional, on its own lattice, and HSE06's are single points on the r²SCAN+rVV10 structures. Energies, gaps and charges are taken on four k-points that include Γ, after a search for lower electronic states, which also tries spin in the main method, and in the others if the gap is narrow. A gap is between the last filled and the first empty level there, a defect's included. The smooth cutoff is centred at 570 eV, or 510 eV in HSE06. The cell's edges are free and its angles held, but for the monoclinic phase's own. The polar phase's long axis is a, its polar and spacer layers alternate along b, and its polar axis is c. Space groups are those of the pure oxides. Each phase was tested for a plateau by relaxing its atoms further, towards 0.001 eV/Å, and then its cell if they moved, and any fall of over 0.5 meV per formula unit was kept. The cations are in one fixed quasi-random arrangement. The 4f shell of Pr is held in the core. Coordinations are Hoppe's effective ones, with their weighted bond lengths. PET-MAD tried each compensating vacancy or guest anion on each site in turn, separately in each stress-free phase. The search for the tetragonal phase leans against forms in which Hf and Zr lose their eighth bond, and of two searches for a sevenfold phase, one that keeps it whole is preferred to one that half collapses. Two cells' levels are lined up by the mean electrostatic potential at their O atoms. There is no vibrational, surface or interface energy.", "known_errors": ["The checks against measurements give mean differences, for r²SCAN+rVV10 unless another method is named. Our marks were set beforehand. A value's is in brackets, and changes between compositions or stresses have to be within 50% of their size, with 80% going the right way.", "The polar phase's lattice constants, against measured ones of HfO2 with Ce, Y or Zr and of ZrO2: 0.6% off on 16 values (mark 1%). This met our marks.", "The HSE06 gap, against a film of Hf0.5Zr0.5O2: 6% too high on 1 value (mark 10%). This met our marks.", "The tetragonal phase's energy over the monoclinic's at 0 K, against the heats of that change in hot HfO2 and ZrO2: 28% too high on 2 values (mark 30%); the change is 98% off. This missed our marks.", "Whether the dopants with which one lab found a high remanent polarisation (Y, La, Sr, Ba, Nd, Sm and Er) favour polar over monoclinic HfO2, at 6.25%, more than those with a low one (Al, Ga, In, Mg, Co and Ni): 42 of 42 pairs go the right way. This met our marks. The order within either group wasn't tested.", "Which way HfO2's phases move with more Y, Sr, Ba, Mg or Ce, against experiment: 5 of 6 go the right way. This met our marks. The wrong one is Mg's.", "Other dopants weren't checked, nor the effects of vacancies or strain.", "VASP's r²SCAN+rVV10 differs by 6% on 23 energies (of 36 meV per formula unit on average).", "In undoped crystals, on 33 energies (of 47 meV per formula unit on average), the differences from the RPA are 6% for r²SCAN+rVV10, 33% for r²SCAN, 13% for PBEsol, 35% for LDA and 50% for HSE06.", "A doped cell's stress-free phases are searched twice, the second time harder. So a lower form may remain.", "Another quasi-random arrangement of the dopants changed 84 energies between phases by 24% on average, and 28 meV per formula unit at most."], "doubts": ["Some of these results are doubtful; see the notes after them."], "energy_over_the_polar_phase_meV_per_formula_unit": {"monoclinic (P2₁/c)": {"r²SCAN+rVV10": -14.3, "r²SCAN": -31.6, "PBEsol": -33.1, "LDA": -19.0, "HSE06": -43.1, "methods_agree_on_the_sign": "yes"}, "antipolar orthorhombic (Pbca)": {"r²SCAN+rVV10": -10.6, "r²SCAN": -7.0, "PBEsol": -8.0, "LDA": -10.1, "HSE06": -4.3, "methods_agree_on_the_sign": "yes"}, "tetragonal (P4₂/nmc)": {"r²SCAN+rVV10": 18.9, "PBEsol": 16.8, "LDA": 6.7, "HSE06": 18.1, "methods_agree_on_the_sign": "yes among these, but there is no value in r²SCAN"}}, "lowest_of_these": {"r²SCAN+rVV10": "monoclinic", "r²SCAN": "monoclinic", "PBEsol": "monoclinic", "LDA": "monoclinic", "HSE06": "monoclinic"}, "r²SCAN+rVV10_over_the_polar_phase_in_two_other_quasi_random_arrangements_searched_once_meV_per_formula_unit": [{"monoclinic": -21.5, "antipolar": -22.2, "tetragonal": 16.6, "Pbcn": 84.3}, {"monoclinic": -17.7, "antipolar": -11.7, "tetragonal": 15.6}], "changes": {"from": "Hf0.5Zr0.5O2, stress-free", "the monoclinic (P2₁/c) phase's energy over the polar phase's, in meV per formula unit": {"r²SCAN+rVV10": 24.6, "r²SCAN": 24.1, "PBEsol": 23.3, "LDA": 25.2, "HSE06": 22.5, "methods_agree_on_the_sign": "yes"}, "the antipolar orthorhombic (Pbca) phase's energy over the polar phase's, in meV per formula unit": {"r²SCAN+rVV10": 6.2, "r²SCAN": 6.0, "PBEsol": 6.0, "LDA": 5.8, "HSE06": 6.2, "methods_agree_on_the_sign": "yes"}, "the tetragonal (P4₂/nmc) phase's energy over the polar phase's, in meV per formula unit": {"r²SCAN+rVV10": -35.0, "PBEsol": -33.7, "LDA": -32.5, "HSE06": -36.1, "methods_agree_on_the_sign": "yes among these, but there is no value in r²SCAN"}, "the polar phase's gap, in eV": {"r²SCAN+rVV10": -0.72, "r²SCAN": -0.68, "PBEsol": -0.62, "LDA": -0.67, "HSE06": -0.79, "methods_agree_on_the_sign": "yes"}, "the polar phase's last filled and first empty levels, in eV": {"HSE06": [-0.01, -0.8]}}, "phases": {"polar orthorhombic (Pca2₁)": {"search": "PET-MAD relaxed 91 starts, of which 91 kept this phase, and r²SCAN+rVV10 refined 11.", "r²SCAN+rVV10": {"a_b_c_A": [5.278, 5.063, 5.102], "volume_per_cation_site_A3": 34.09, "by_element": {"Pr": {"coordination": 6.5, "bond_A": 2.363, "bader_charge_e": 2.21}, "Hf": {"coordination": 6.7, "bond_A": 2.132, "bader_charge_e": 2.73}, "Zr": {"coordination": 6.5, "bond_A": 2.141, "bader_charge_e": 2.68}, "O": {"coordination": 3.3, "bond_A": 2.141, "bader_charge_e": -1.36}}, "mean_anion_shifts_from_fluorite_A": {"tetragonal_along_a": 0.35, "polar_along_c": 0.278, "antipolar_along_c": 0.275}, "rms_shift_from_the_pure_phase_A": 0.12}, "r²SCAN": {"a_b_c_A": [5.294, 5.076, 5.118]}, "PBEsol": {"a_b_c_A": [5.268, 5.058, 5.095]}, "LDA": {"a_b_c_A": [5.222, 5.02, 5.053]}, "gap_eV": {"r²SCAN+rVV10": 3.86, "r²SCAN": 3.9, "PBEsol": 3.41, "LDA": 3.38, "HSE06": 4.93}, "lowest_sites_found": [{"what": "anion vacancy", "bonded_sites": ["Hf", "Pr", "Zr"], "nearest_dopant_A": 2.0}]}, "monoclinic (P2₁/c)": {"search": "PET-MAD relaxed 91 starts, of which 91 kept this phase, and r²SCAN+rVV10 refined 16.", "r²SCAN+rVV10": {"a_b_c_A": [5.306, 5.146, 5.234], "angles_deg": [90.0, 90.0, 98.8], "volume_per_cation_site_A3": 35.3, "by_element": {"Pr": {"coordination": 6.8, "bond_A": 2.351, "bader_charge_e": 2.22}, "Hf": {"coordination": 6.6, "bond_A": 2.127, "bader_charge_e": 2.72}, "Zr": {"coordination": 6.5, "bond_A": 2.137, "bader_charge_e": 2.67}, "O": {"coordination": 3.4, "bond_A": 2.139, "bader_charge_e": -1.35}}}, "r²SCAN": {"a_b_c_A": [5.343, 5.17, 5.232], "angles_deg": [90.0, 90.0, 99.1]}, "PBEsol": {"a_b_c_A": [5.312, 5.148, 5.221], "angles_deg": [90.0, 90.0, 99.3]}, "LDA": {"a_b_c_A": [5.254, 5.102, 5.188], "angles_deg": [90.0, 90.0, 99.2]}, "gap_eV": {"r²SCAN+rVV10": 4.06, "r²SCAN": 4.08, "PBEsol": 3.59, "LDA": 3.57, "HSE06": 5.16}, "last_filled_and_first_empty_levels'_shifts_from_the_polar_phase_eV": {"HSE06": [0.01, 0.24]}, "lowest_sites_found": [{"what": "anion vacancy", "bonded_sites": ["Hf", "Zr", "Zr"], "nearest_dopant_A": 4.3}]}, "antipolar orthorhombic (Pbca)": {"search": "PET-MAD relaxed 91 starts, of which 91 kept this phase, and r²SCAN+rVV10 refined 8.", "r²SCAN+rVV10": {"a_b_c_A": [5.266, 5.038, 5.105], "volume_per_cation_site_A3": 33.86, "by_element": {"Pr": {"coordination": 6.5, "bond_A": 2.358, "bader_charge_e": 2.21}, "Hf": {"coordination": 6.8, "bond_A": 2.134, "bader_charge_e": 2.73}, "Zr": {"coordination": 6.7, "bond_A": 2.146, "bader_charge_e": 2.68}, "O": {"coordination": 3.4, "bond_A": 2.144, "bader_charge_e": -1.36}}}, "r²SCAN": {"a_b_c_A": [5.276, 5.053, 5.121]}, "PBEsol": {"a_b_c_A": [5.257, 5.033, 5.098]}, "LDA": {"a_b_c_A": [5.217, 4.994, 5.054]}, "gap_eV": {"r²SCAN+rVV10": 4.0, "r²SCAN": 4.06, "PBEsol": 3.54, "LDA": 3.49, "HSE06": 5.07}, "last_filled_and_first_empty_levels'_shifts_from_the_polar_phase_eV": {"HSE06": [-0.06, 0.08]}, "lowest_sites_found": [{"what": "anion vacancy", "bonded_sites": ["Hf", "Pr", "Zr"], "nearest_dopant_A": 2.0}]}, "tetragonal (P4₂/nmc)": {"search": "PET-MAD relaxed 91 starts, of which 83 kept this phase, and r²SCAN+rVV10 refined 18.", "r²SCAN+rVV10": {"a_b_c_A": [5.205, 5.109, 5.102], "volume_per_cation_site_A3": 33.92, "by_element": {"Pr": {"coordination": 7.1, "bond_A": 2.393, "bader_charge_e": 2.23}, "Hf": {"coordination": 6.4, "bond_A": 2.127, "bader_charge_e": 2.73}, "Zr": {"coordination": 6.7, "bond_A": 2.156, "bader_charge_e": 2.69}, "O": {"coordination": 3.3, "bond_A": 2.15, "bader_charge_e": -1.36}}, "rms_shift_from_the_pure_phase_A": 0.23, "share_of_Hf_and_Zr_with_eight_bonds_of_those_that_vacancies_allow": 0.69}, "PBEsol": {"a_b_c_A": [5.189, 5.102, 5.093]}, "LDA": {"a_b_c_A": [5.128, 5.06, 5.056]}, "gap_eV": {"r²SCAN+rVV10": 4.5, "PBEsol": 4.03, "LDA": 4.04, "HSE06": 5.64}, "last_filled_and_first_empty_levels'_shifts_from_the_polar_phase_eV": {"HSE06": [-0.08, 0.63]}, "lowest_sites_found": [{"what": "anion vacancy", "bonded_sites": ["Hf", "Pr", "Zr", "Zr"], "nearest_dopant_A": 2.1}]}, "non-polar orthorhombic (Pbcn)": {"search": "PET-MAD relaxed 123 starts, of which 106 kept this phase, and r²SCAN+rVV10 refined 8.", "not_found": "In r²SCAN+rVV10 it relaxed to a structure nearer to the polar phase. It ended 0.12 Å rms from the pure polar phase, with 0 atoms over 0.7 Å from its sites, and 7% of the way to the antipolar phase. That end lies at +0.0 meV per formula unit from the polar phase."}}, "r²SCAN+rVV10_structure_of_the_polar_phase": {"cell_A": [[10.556, 0.0, 0.0], [0.0, 10.126, 0.0], [0.0, 0.0, 10.205]], "fractional_positions": {"Pr": "0.0077 0.0019 0.0049; 0.2444 0.4971 0.2499", "Hf": "0.0154 0.0099 0.4996; 0.9801 0.2427 0.7512; 0.0162 0.5104 0.5029; 0.9868 0.7402 0.2518; 0.2639 0.2396 0.5059; 0.2659 0.7438 0.5003; 0.5019 0.2368 0.2597; 0.4852 0.2418 0.7520; 0.5140 0.5110 0.9951; 0.5133 0.5125 0.4958; 0.4852 0.7468 0.2484; 0.7330 0.0091 0.7513; 0.7625 0.2456 0.0008; 0.7664 0.2422 0.5037; 0.7658 0.7373 0.9954", "Zr": "0.9803 0.2473 0.2550; 0.0120 0.5108 0.0002; 0.9824 0.7383 0.7465; 0.2361 0.0142 0.2564; 0.2330 0.0052 0.7440; 0.2611 0.2329 0.9819; 0.2340 0.5092 0.7495; 0.2664 0.7422 0.9976; 0.5158 0.0081 0.0021; 0.5167 0.0069 0.5027; 0.4845 0.7415 0.7485; 0.7405 0.0084 0.2497; 0.7326 0.5141 0.2507; 0.7309 0.5078 0.7465; 0.7660 0.7442 0.4999", "O": "0.1456 0.1614 0.1334; 0.1159 0.1498 0.3789; 0.1302 0.1449 0.6237; 0.1222 0.1528 0.8660; 0.0511 0.4138 0.1830; 0.1746 0.4053 0.4514; 0.0616 0.4137 0.6911; 0.1902 0.4159 0.9534; 0.1268 0.6597 0.1210; 0.1164 0.6467 0.3787; 0.1350 0.6439 0.6236; 0.1158 0.6392 0.8713; 0.0728 0.9144 0.2097; 0.1890 0.9185 0.4426; 0.0637 0.9097 0.6793; 0.1929 0.9049 0.9181; 0.3868 0.1415 0.1264; 0.3719 0.1131 0.3763; 0.3856 0.1095 0.6246; 0.3688 0.0998 0.8719; 0.4146 0.3553 0.4067; 0.3133 0.3359 0.6849; 0.4285 0.3437 0.9260; 0.3916 0.6195 0.1182; 0.3738 0.6211 0.3791; 0.3812 0.6034 0.6240; 0.3671 0.6063 0.8725; 0.3243 0.8560 0.1719; 0.4322 0.8485 0.4250; 0.3197 0.8396 0.6754; 0.4395 0.8403 0.9271; 0.6365 0.1452 0.1287; 0.6214 0.1439 0.3815; 0.6353 0.1455 0.6296; 0.6116 0.1448 0.8790; 0.5407 0.4106 0.1745; 0.6717 0.4043 0.4241; 0.5617 0.4069 0.6718; 0.6768 0.4086 0.9267; 0.6342 0.6442 0.1244; 0.6154 0.6468 0.3740; 0.6304 0.6426 0.6218; 0.6169 0.6451 0.8732; 0.5702 0.9140 0.1817; 0.6840 0.9097 0.4282; 0.5670 0.9102 0.6794; 0.6849 0.9122 0.9311; 0.8759 0.1223 0.1354; 0.8664 0.1071 0.3813; 0.8837 0.1059 0.6260; 0.8548 0.1169 0.8701; 0.8037 0.3483 0.1785; 0.9253 0.3458 0.4329; 0.8146 0.3410 0.6787; 0.9335 0.3383 0.9332; 0.8806 0.6107 0.1237; 0.8659 0.6075 0.3730; 0.8811 0.6049 0.6228; 0.8618 0.5949 0.8728; 0.8268 0.8491 0.1678; 0.9333 0.8408 0.4314; 0.8134 0.8413 0.6781; 0.9264 0.8206 0.9183"}}, "notes_on_the_results": {"doubts": ["The cell that is listed as tetragonal is so only on average. It has distorted with the cell's own period, and only 69% of the Hf and Zr that could have eight bonds keep them. An undistorted tetragonal phase would lie higher.", "In r²SCAN, the tetragonal phase relaxed to a structure nearer to the polar phase. It ended 0.14 Å rms from the pure polar phase, with 0 atoms over 0.7 Å from its sites, and 14% of the way to the tetragonal phase."]}, "run_times": ["one phase's search with PET-MAD, and its r²SCAN+rVV10 relaxations in our DFT code, 20 runs (95 atoms): 374 to 2,063 s each on 8 vCPUs (AMD EPYC, AMD EPYC 9755, Intel Xeon).", "tighter r²SCAN+rVV10 relaxations of the phases in our DFT code, 13 runs (95 atoms): 55 to 121 s each on 8 vCPUs (AMD EPYC 9755).", "r²SCAN+rVV10 single points in our DFT code, with a search for lower electronic states and Bader charges (95 atoms): 2,250 s on 8 vCPUs (AMD EPYC 9755).", "the phases, bands and saddle relaxed again in r²SCAN, in our DFT code, with steps from PET-MAD (95 atoms): 3,623 s on 8 vCPUs (AMD EPYC 9755).", "tighter r²SCAN relaxations of the phases in our DFT code (95 atoms): 222 s on 8 vCPUs (AMD EPYC 9755).", "r²SCAN single points in our DFT code, with a search for lower electronic states (95 atoms): 812 s on 8 vCPUs (AMD EPYC 9755).", "the phases, bands and saddle relaxed again in PBEsol, in our DFT code, with steps from PET-MAD (95 atoms): 3,928 s on 8 vCPUs (AMD EPYC 9755).", "tighter PBEsol relaxations of the phases in our DFT code (95 atoms): 252 s on 8 vCPUs (AMD EPYC 9755).", "PBEsol single points in our DFT code, with a search for lower electronic states (95 atoms): 506 s on 8 vCPUs (AMD EPYC 9755).", "the phases, bands and saddle relaxed again in LDA, in our DFT code, with steps from PET-MAD (95 atoms): 3,821 s on 8 vCPUs (AMD EPYC 9755).", "tighter LDA relaxations of the phases in our DFT code (95 atoms): 210 s on 8 vCPUs (AMD EPYC 9755).", "LDA single points in our DFT code, with a search for lower electronic states (95 atoms): 521 s on 8 vCPUs (AMD EPYC 9755).", "HSE06 single points in our DFT code, with a search for lower electronic states, 2 runs (95 atoms): 69 to 86 s each on one H100.", "r²SCAN+rVV10 single points in our DFT code, with a search for lower electronic states, 3 runs (95 atoms): 190 to 376 s each on 8 vCPUs (AMD EPYC 9755)."]}